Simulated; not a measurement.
{"formula": "TiAuIn", "space_group": "F-43m", "property": "surface energy and band edges", "of": {"face": "(1 0 0)", "terminations": ["Au, with TiIn at 1.57 Å beneath it as cut", "TiIn, with Au at 1.57 Å beneath it as cut"]}, "method": {"name": "r²SCAN on a slab, with HSE06 for the band edges that are marked so", "program": "dft", "known_error": "In our tests on ten faces, ionisation energies were on average 0.4 eV off in HSE06 and 0.8 in r²SCAN, and up to 1.1 and 1.7 too low (MgO), and seven faces' affinities 0.3 and 0.4 eV off on average, and up to 0.9 and 1.2; the surface energy is untested."}, "notes": ["The band edges given are the crystal's own.", "The surface stress is rough: in our test on one face of a metal, it went from 0.8 to 1.9 N/m with the mesh and the thickness.", "The cut breaks 10.1 Au–In (2.72 Å), 10.1 Ti–Au (2.72 Å) and 10.1 Ti–In (3.14 Å) bonds per nm², for the two new faces together.", "The slab's two sides differ, so its energy and stress are their means, and any pair of numbers is in the order of the terminations.", "The slab is bare and stoichiometric. A learned potential (PET-OMat) chose its cut and starting positions, from which r²SCAN relaxed it, with its middle held. A reconstruction may have been missed.", "The values leave out spin–orbit coupling.", "The remaining notes are on the crystal's structure and ground state.", "In an intermetallic compound, boride, carbide or silicide of a transition metal, the gap in r²SCAN can be too wide as well as too narrow."], "caution": "Some of these results are doubtful; see the notes after them.", "values": {"mean_surface_energy_J_per_m2": 1.76, "ionisation_energy_eV": [4.88, 4.62], "electron_affinity_eV": [4.35, 4.08], "ionisation_energy_hse06_eV": [4.92, 4.73], "electron_affinity_hse06_eV": [4.2, 4.01], "work_function_eV": [4.44, 4.18], "mean_tensile_surface_stress_averaged_over_directions_N_per_m": 0.3, "outer_atoms_move_out_from_slab_middle_A": [{"Au": -0.06}, {"Ti": -0.48, "In": {"least": -0.66, "greatest": 0.52}}]}, "structure": {"cell": {"a": 6.29}, "sites": [["Ti", "4a", 0, 0, 0], ["Au", "4c", 0.25, 0.25, 0.25], ["In", "4b", 0.5, 0.5, 0.5]], "relaxed_in": "r²SCAN", "starting_structure": "a calculated one from the Alexandria database", "slab": {"atoms": 42, "thickness_A": 22.0, "surface_cell": {"a": 4.45, "b": 8.89, "gamma": 90.0}}}, "ground_state": {"method": "r²SCAN", "program": "dft", "energy_above_hull_meV_per_atom": 4, "magnetic_order": "none"}, "notes_on_the_results": {"notes": ["Relaxing forms new Ti–Ti bonds of 2.66 Å, and doubles the face's cell.", "It moves In atoms by up to 2.3 Å, so the values are of a face that has rearranged, and may no longer end as it was cut.", "The slab has no gap, because its faces have states of their own or charge passes between them. Moments or a larger reconstruction could open a gap and lower the energy.", "HSE06 was run on a mesh that is coarse for a slab with no gap, so its band edges are less sure.", "Another cut of this face gives 1.66 J/m².", "The remaining notes are on the crystal's structure and ground state.", "Learned potentials relaxed some other structures of this formula and put them higher, and DFT didn't calculate them, so one may still be lower."]}, "run_times": {"this_property": ["The learned potential PET-OMat, first guess at the structure, which DFT may not use (3 atoms): 7 s on 4 vCPUs (AMD EPYC).", "The learned potential PET-OMat, screening and relaxations of candidate slabs, 5 runs (at most 128 atoms): from 23 s (1 face) to 2.9 min (7 faces) on 16 vCPUs (AMD EPYC), summing to 5.8 min.", "r²SCAN single point, 11 runs: from 20 s (3 atoms, 490 k-points) to 2.7 min (6 atoms, 1,911 k-points) on 4 vCPUs (Intel Xeon), summing to 14 min.", "r²SCAN single point, 15 runs (cell with vacuum): from 24 s (18 atoms, 169 k-points) to 6.1 min (33 atoms, 104 k-points) on 16 vCPUs, summing to 26 min.", "r²SCAN relaxation in a fixed cell, 12 runs (cell with vacuum): from 27 s (30 atoms, 54 k-points, 4 steps) to 2.2 min (24 atoms, 45 k-points, 5 steps) on 16 vCPUs, summing to 14 min.", "HSE06 single point with band energies (3 atoms, 6×6×6 k-mesh, bands at 2 k-points): 12 s on 16 vCPUs (AMD EPYC).", "r²SCAN single point with band energies, 2 runs (3 atoms, bands at 1 k-point): 5 s (6×6×6 k-mesh) and 8 s (7×7×7 k-mesh) on 4 vCPUs (Intel Xeon).", "HSE06 single point, 4 runs (cell with vacuum): from 2.5 min (21 atoms, 20 k-points) to 6.2 min (30 atoms, 16 k-points) on 16 vCPUs (Intel Xeon), summing to 17 min.", "Together these used 18 vCPU-hours.", "These runs were for 5 cuts of its faces together."]}}